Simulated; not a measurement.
{"formula": "SiNF", "space_group": "Pmn2_1", "property": "core-level binding energy in X-ray photoemission", "of": {"line": "F 1s"}, "method": {"name": "HSE06 without the valence electrons' spin–orbit coupling, with a core electron taken out of one atom in a supercell of 48 atoms, and the valence electrons relaxed (ΔSCF)", "program": "dft", "known_error": "In our tests without moments, this calculation in HSE06 missed 25 measured lines of B to Ti by 0.45 eV on average, mostly on the low side."}, "notes": ["The hole leaves the supercell charged. The DFT code adds 0.90 eV for its periodic images, with the electrons' permittivity of 2.4 to 3.1 that it gives in r²SCAN.", "Counted from the valence band's top, an energy tells as much of that top as of the atom's charge, and a spectrum that is counted from the Fermi level would lie higher.", "The energies are the calculation's own, with no measured line to set their scale. In the supercell, the DFT code's search for a lower state of the electrons was off. Satellites, vibrations and surfaces are left out.", "The remaining notes are on the crystal's structure and ground state.", "The gap in r²SCAN+rVV10 is typically 20 to 30% too narrow, by our tests."], "caution": "The crystal's structure or ground state is in some doubt; see the notes after the results.", "structure": {"cell": {"a": 2.892, "b": 4.823, "c": 4.829}, "sites": [["Si", "2a", 0, 0.1114, 0], ["N", "2a", 0, 0.984, 0.3332], ["F", "2a", 0, 0.4399, 0.0243]], "relaxed_in": "r²SCAN+rVV10", "starting_structure": "a calculated one from the Alexandria database"}, "values": {"binding_energy_from_the_valence_band_top_eV": 682.54, "counted_from": "the valence band's top"}, "ground_state": {"method": "r²SCAN+rVV10", "program": "dft", "energy_above_hull_meV_per_atom": 13, "magnetic_order": "none"}, "notes_on_the_results": {"notes": ["The same calculation in plain r²SCAN gives 684.17 eV. Part of that difference is the core's own, and alike in all of the element's crystals.", "The remaining notes are on the crystal's structure and ground state.", "The crystal lies 13 meV per atom above another structure of this formula, one from our own calculations in space group Pca2_1."]}, "run_times": {"this_property": ["HSE06 single point (6 atoms, 64 k-points): 7 s on 16 vCPUs (AMD EPYC).", "r²SCAN DFPT permittivity and Born charges with their ground state (6 atoms, 128 k-points, further k-points of its own for the field's response): 14 s on 4 vCPUs (AMD EPYC).", "pydefect, image-charge correction: 2 s on 4 vCPUs (AMD EPYC).", "HSE06 ΔSCF core-level binding energy from a ground state and a spin-polarised core-hole run (48 atoms, 2×2×2 k-mesh): 4.6 min on 16 vCPUs (Intel Xeon).", "r²SCAN+rVV10 single point (6 atoms, 64 k-points): 4 s on 4 vCPUs (AMD EPYC).", "r²SCAN single point (6 atoms, 64 k-points): 6 s on 4 vCPUs (AMD EPYC).", "r²SCAN ΔSCF core-level binding energy from a ground state and a spin-polarised core-hole run (48 atoms, 2×2×2 k-mesh): 26 s on 16 vCPUs (Intel Xeon).", "Together these used 84 vCPU-minutes."]}}